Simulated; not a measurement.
{"formula": "In2WO6", "space_group": "Pnnm", "property": "refractive index and optical absorption", "method": {"name": "r²SCAN by independent particles, moved to HSE06's gap, without excitons, local fields, phonons or spin–orbit coupling", "program": "dft", "known_error": "In our tests on 54 crystals with direct gaps over 1.2 eV, it missed the refractive index measured below the gap by 3% on average, while Abbe numbers were about a quarter too high, and absorption near the edge was often only half the measured."}, "notes": ["If p, d or f levels of W form a band edge, spin–orbit coupling mixes them, which can brighten a weak or forbidden transition, though not one that parity forbids.", "The onsets share the error of HSE06's gap. In our tests on 25 oxides of early transition metals to which it gave 2 to 4 eV, HSE06 missed the measured gap, mostly an edge of absorption, by 0.4 eV on average, and was usually too wide.", "The remaining notes are on the crystal's structure and ground state.", "The gap in r²SCAN is typically 20 to 30% too narrow, by our tests."], "values": {"refractive_index_at_long_wavelengths": 2.11, "electronic_permittivity": 4.46, "refractive_index_at_589_nm": 2.19, "refractive_index_at_589_nm_by_polarisation": {"along a": 2.09, "along b": 2.31, "along c": 2.17}, "birefringence_at_long_wavelengths": 0.193, "birefringence_at_589_nm": 0.22, "abbe_number": 20, "onset_of_direct_absorption_at_1_per_μm_eV": 4.12, "onset_above_band_gap_eV": 0.22, "onset_of_direct_absorption_at_10_per_μm_eV": 4.45, "direct_absorption_at_589_nm_per_μm": 0, "efficiency_of_an_ideal_solar_cell_0.5_μm_thick_by_direct_absorption_percent": 0.0}, "structure": {"cell": {"a": 5.083, "b": 5.355, "c": 8.822}, "sites": [["In", "4e", 0, 0, 0.1982], ["W", "2c", 0, 0.5, 0], ["O", "4g", 0.1872, 0.1961, 0], ["O", "8h", 0.2159, 0.6497, 0.1573]], "relaxed_in": "r²SCAN", "starting_structure": "a calculated one from the Alexandria database"}, "ground_state": {"method": "r²SCAN", "program": "dft", "energy_above_hull_meV_per_atom": 84, "magnetic_order": "none"}, "notes_on_the_results": {"notes": ["Every transition is moved up by 1.01 eV, which makes the least direct gap 3.90 eV, as in HSE06. That is also its band gap.", "The transition across r²SCAN's least direct gap, at Γ, is forbidden or nearly so: its Kane energy 2|p|²/m is under 0.01 eV. The first transition at that point whose mean Kane energy is 1 eV or more lies 0.86 eV higher.", "The polarisations' onsets lie close together: their spread, from where one reaches 1 per μm to where all do, is 0.04 eV.", "Up to 11 eV, the mean ε₂, smoothed by 0.1 eV, has a peak of 8.2 at 5.7 eV.", "The remaining notes are on the crystal's structure and ground state.", "The crystal lies 84 meV per atom above another structure of this formula, one built by analogy with a form of Fe₂WO₆, in space group Pbcn."]}, "run_times": {"this_property": ["HSE06 single point with band energies (18 atoms, 54 k-points, bands at 7 k-points): 20 s on 16 vCPUs (AMD EPYC).", "r²SCAN single point with independent-particle optics (18 atoms, 72 k-points, 139 bands, k·p interpolation between the k-points): 78 s on 4 vCPUs (AMD EPYC).", "r²SCAN single point with independent-particle optics (18 atoms, 72 k-points, 1 k-point for the optics, 39 empty bands): 23 s on 4 vCPUs (AMD EPYC).", "Together these used 12 vCPU-minutes."]}}